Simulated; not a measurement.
{"formula": "Cd2UO5", "space_group": "C2/c", "property": "orbital make-up of the electronic states", "method": {"name": "r²SCAN, with Löwdin's projections of the states", "program": "our DFT code", "known_error": "In our tests on 61 crystals, our DFT code and VASP agreed within 0.05 eV on a centre and 1 point on a share nine times in ten, but another choice of orbitals often changes a share by 10 to 60% of itself, and typically moves a centre by 0.1 eV, or by 0.3 for an early metal's d and 0.7 for a metal's p."}, "notes": ["Our DFT code projects the states on free atoms' orbitals, made orthogonal by Löwdin's method, and our own script averages over energy, so counts and shares are approximate.", "A shell's centre is the mean energy of the middle 80% of its filled states, over all its element's atoms, and its marks are the means around their 10% and 90% points. Its count includes its share of the bonds, so a formally empty shell has one too.", "What a shell has below the lowest energy that is counted, as in the 2s bands of N, O and F, is left out, so its count can be short.", "In our tests against measurement (in arXiv:1505.05245 and arXiv:2007.11150), r²SCAN put the d states of Zn and Cd 1.6 to 3.2 eV too high.", "Energies are from the valence-band top, and states are counted down to −12 eV, or −17 for Cd 4d. A shell may have gaps between its marks, so its centre is a mean and needn't be a level. Weight in a distant band can pull a mark far out, and the centre too.", "In reality the 5f states of U are much changed by spin–orbit coupling and by correlation, which are left out, so their figures are only a rough guide.", "The shares of the highest filled and the lowest empty state are means over any states that are degenerate with them. Those within 0.3 eV can differ, since a flatter band nearby can outweigh that state.", "The rest of the states lies in shells that aren't named, such as most elements' outer s, or in no orbital, as between the atoms. Most metals' empty p shells aren't projected on, so their neighbours' counts and shares take in part of that weight.", "The d shell of U is wide enough to take in part of the neighbours' states, so its weight in the filled states can be too high.", "The remaining notes are on the crystal's structure and ground state.", "Where empty 5f levels set the gap, that in r²SCAN can be far narrower than a hybrid functional's, and we haven't tested it against measurement.", "With spin–orbit coupling a gap in r²SCAN is usually too narrow, so it needn't be nearer the real one than the gap without."], "structure": {"cell": {"a": 11.642, "b": 5.368, "c": 8.045, "beta": 111.25}, "sites": [["Cd", "8f", 0.1503, 0.4813, 0.2776], ["U", "4a", 0, 0, 0], ["O", "4e", 0, 0.1943, 0.25], ["O", "8f", 0.0906, 0.2954, 0.9681], ["O", "8f", 0.1656, 0.1723, 0.6377]], "relaxed_in": "r²SCAN", "starting_structure": "a calculated one from the Materials Project"}, "values": {"filled_shells": {"Cd 4d": {"electrons_per_atom": 9.9, "centre_eV": -6.43, "lower_mark_eV": -6.8, "upper_mark_eV": -4.9}, "U 6d": {"electrons_per_atom": 1.7, "centre_eV": -3.21, "lower_mark_eV": -5.3, "upper_mark_eV": -1.6}, "U 5f": {"electrons_per_atom": 2.5, "centre_eV": -1.72, "lower_mark_eV": -3.3, "upper_mark_eV": -0.4}, "O 2p": {"electrons_per_atom": 4.8, "centre_eV": -2.02, "lower_mark_eV": -4.5, "upper_mark_eV": -0.4}}, "shares_within_0.3_eV_of_the_valence_band_top_percent": {"O 2p": 77, "U 5f": 10, "Cd 4d": 5, "the rest": 7}, "shares_within_0.3_eV_of_the_conduction_band_bottom_percent": {"U 5f": 99}, "shares_of_the_highest_filled_state_percent": {"O 2p": 70, "U 5f": 17, "Cd 4d": 6, "the rest": 8}, "shares_of_the_lowest_empty_state_percent": {"U 5f": 99, "the rest": 1}}, "ground_state": {"method": "r²SCAN", "program": "our DFT code", "energy_above_hull_meV_per_atom": 22, "magnetic_order": "none"}, "run_times": {"this_property": ["Our DFT code, r²SCAN single point with density of states (16 atoms, 100 k-points, 1,152-point k-mesh for the density of states): 67 s on 16 vCPUs (AMD EPYC)."]}}